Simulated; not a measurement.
{"formula": "CuGaGe13Si17", "space_group": "Pm", "property": "relaxed structure and formation energy", "method": {"name": "r²SCAN", "program": "dft", "known_error": "On alloys and other crystals with few anions or none in our tests, it missed measured formation enthalpies by 0.05 eV per atom and volumes by 1.5% on average. Its competing phases and elements may have used any of our builds. Put on one zero, their energies agreed within 0.13 meV per atom in nine of ten, but about one magnetic run in fifty ended in another state."}, "notes": ["The hull is built from a list of measured and predicted phases of these elements, in the same method. Most of those were relaxed by a learned potential and then loosely by DFT, which in a few left the potential's cell as it was.", "In our tests the cohesive energies of 22 transition metals missed by 0.4 eV per atom on average, and a compound carries its elements' errors in proportion.", "The states at the Fermi level are averaged over about 0.1 eV.", "A label such as Ge1 counts that element's sites, in the structure's order.", "Our list of phases has no other structure of this formula, so none was compared."], "values": {"formation_energy_eV_per_atom": 0.066, "energy_above_hull_meV_per_atom": 73, "cohesive_energy_eV_per_atom": 4.2, "band_gap_eV": 0.0, "states_at_fermi_level_per_eV_per_atom": 0.1, "unenhanced_sommerfeld_coefficient_mJ_per_K2_per_mol_of_atoms": 0.25, "density_g_per_cm3": 3.83, "volume_Å3_per_atom": 21.07, "magnetic_order": "none", "dimensions_of_bonding": 3, "is_polar": true, "nearest_neighbours_Å": {"Cu–Si": 2.29, "Si–Si": 2.35, "Ge–Si": 2.38, "Cu–Ga": 2.43}, "neighbours": {"Cu": "3 Si (2 at 2.29 and 1 at 2.30 Å) and 1 Ga at 2.43 Å", "Ga": "1 Cu at 2.43 Å, 1 Si at 2.43 Å and 2 Ge at 2.47 Å", "Ge1, Ge9 and Ge12": "2 Si at 2.39 to 2.41 Å and 2 Ge at 2.43 to 2.45 Å", "Ge2, Ge3, Ge4 and Ge13": "1 Si at 2.40 Å and 3 Ge at 2.43 to 2.45 Å", "Ge5, Ge6, Ge7 and Ge8": "3 Si at 2.40 to 2.42 Å and 1 Ge at 2.45 Å", "Ge10": "4 Si (2 at 2.40 and 2 at 2.42 Å) [tetrahedron]", "Ge11": "2 Si at 2.38 and 2.40 Å and 2 Ga at 2.47 Å", "Si1, Si2, Si3, Si5, Si8, Si15 and Si16": "3 Si at 2.35 to 2.38 Å and 1 Ge at 2.40 to 2.42 Å", "Si4, Si10, Si11 and Si12": "1 Si at 2.35 Å and 3 Ge at 2.39 to 2.40 Å", "Si6": "1 Cu at 2.30 Å, 1 Si at 2.36 Å and 2 Ge at 2.40 Å", "Si7": "2 Si at 2.36 Å, 1 Ge at 2.40 Å and 1 Ga at 2.43 Å", "Si9 and Si13": "2 Si at 2.35 to 2.36 Å and 2 Ge at 2.40 Å", "Si14": "4 Si (1 at 2.36, 1 at 2.37 and 2 at 2.38 Å) [tetrahedron]", "Si17": "2 Cu at 2.29 Å and 2 Ge at 2.38 and 2.42 Å"}, "shortest_distances_of_other_pairs_Å": {"Cu–Ge": 3.53, "Cu–Cu": 3.91, "Ga–Ga": 3.91}, "lowest_mixture_of_other_formulas": [{"formula": "Si", "share_of_atoms": 0.531}, {"formula": "Ge", "share_of_atoms": 0.406}, {"formula": "CuGa", "space_group": "C2/m", "share_of_atoms": 0.062, "formation_energy_eV_per_atom": -0.116, "structure_is_from": "our own calculations"}], "energy_above_that_mixture_meV_per_atom": 73}, "structure": {"cell": {"a": 5.546, "b": 3.906, "c": 31.129, "beta": 90.96}, "sites": [["Cu", "1a", 0.0029, 0, -0.0037], ["Ga", "1a", 0.2263, 0, 0.0641], ["Ge", "1a", -0.0133, 0, 0.2547], ["Ge", "1a", 0.0221, 0, 0.5041], ["Ge", "1a", 0.0457, 0, 0.7566], ["Ge", "1a", 0.2293, 0, 0.1896], ["Ge", "1a", 0.2527, 0, 0.3184], ["Ge", "1a", 0.2769, 0, 0.5692], ["Ge", "1a", 0.3019, 0, 0.8216], ["Ge", "1b", 0.5288, 0.5, 0.6922], ["Ge", "1b", 0.4898, 0.5, 0.1915], ["Ge", "1b", 0.555, 0.5, 0.9447], ["Ge", "1b", 0.4986, 0.5, 0.063], ["Ge", "1b", 0.7598, 0.5, 0.5043], ["Ge", "1b", 0.7841, 0.5, 0.7573], ["Si", "1a", 0.0237, 0, 0.6312], ["Si", "1a", 0.0013, 0, 0.3806], ["Si", "1a", 0.0508, 0, 0.8844], ["Si", "1a", 0.2781, 0, 0.6924], ["Si", "1a", 0.2638, 0, 0.4409], ["Si", "1a", 0.3038, 0, 0.9462], ["Si", "1a", 0.9716, 0, 0.127], ["Si", "1b", 0.5067, 0.5, 0.4407], ["Si", "1b", 0.5044, 0.5, 0.318], ["Si", "1b", 0.5277, 0.5, 0.5687], ["Si", "1b", 0.5526, 0.5, 0.8217], ["Si", "1b", 0.7369, 0.5, 0.2554], ["Si", "1b", 0.7324, 0.5, 0.1284], ["Si", "1b", 0.7575, 0.5, 0.3799], ["Si", "1b", 0.7819, 0.5, 0.6301], ["Si", "1b", 0.8092, 0.5, 0.8824], ["Si", "1b", 0.8005, 0.5, 0.0097]], "relaxed_in": "r²SCAN", "before_relaxation": {"source": "a calculated one from the Open Quantum Materials Database", "space_group": "Pm", "cell": {"a": 5.59, "b": 3.946, "c": 31.338, "beta": 90.49}, "sites": [["Cu", "1a", 0, 0, 0], ["Ga", "1a", 0.2636, 0, 0.0673], ["Ge", "1a", 0.0116, 0, 0.2563], ["Ge", "1a", 0.0252, 0, 0.5041], ["Ge", "1a", 0.0257, 0, 0.7555], ["Ge", "1a", 0.2587, 0, 0.191], ["Ge", "1a", 0.2746, 0, 0.3201], ["Ge", "1a", 0.2751, 0, 0.5695], ["Ge", "1a", 0.2772, 0, 0.8213], ["Ge", "1b", 0.5128, 0.5, 0.691], ["Ge", "1b", 0.5201, 0.5, 0.1928], ["Ge", "1b", 0.5264, 0.5, 0.9445], ["Ge", "1b", 0.5276, 0.5, 0.064], ["Ge", "1b", 0.7616, 0.5, 0.5044], ["Ge", "1b", 0.7634, 0.5, 0.7565], ["Si", "1a", 0.0133, 0, 0.6308], ["Si", "1a", 0.0142, 0, 0.3816], ["Si", "1a", 0.0208, 0, 0.8841], ["Si", "1a", 0.2635, 0, 0.6915], ["Si", "1a", 0.2733, 0, 0.4412], ["Si", "1a", 0.276, 0, 0.9455], ["Si", "1a", 0.999, 0, 0.1287], ["Si", "1b", 0.5139, 0.5, 0.4407], ["Si", "1b", 0.5255, 0.5, 0.3194], ["Si", "1b", 0.5251, 0.5, 0.5688], ["Si", "1b", 0.5281, 0.5, 0.821], ["Si", "1b", 0.7623, 0.5, 0.2572], ["Si", "1b", 0.7638, 0.5, 0.1295], ["Si", "1b", 0.7733, 0.5, 0.381], ["Si", "1b", 0.7748, 0.5, 0.6297], ["Si", "1b", 0.7805, 0.5, 0.8818], ["Si", "1b", 0.7963, 0.5, 0.0057]]}}, "notes_on_the_results": {"notes": ["DFT reaches this structure both by itself and after a learned potential has taken the relaxation's first steps. No distortion of lower symmetry was looked for, except any that an order of spins or orbitals brings, so the crystal may be unstable against one.", "The formation energy is relative to fcc Cu, α-Ga, diamond Ge and diamond Si.", "No moments survive from a start with parallel spins."]}, "run_times": {"relaxation_and_ground_state": ["The learned potential PET-MAD, first guess at the structure, which DFT may not use (32 atoms): 20 s on 4 vCPUs (AMD EPYC).", "r²SCAN single point, 5 runs (32 atoms): from 18 s (56 k-points, light settings) to 44 s (140 k-points) on 16 vCPUs (AMD EPYC), summing to 2.6 min.", "r²SCAN relaxation, 2 runs (32 atoms, 6 steps): 39 s (35 k-points) and 72 s (60 k-points) on 16 vCPUs (AMD EPYC).", "r²SCAN single point with band energies (32 atoms, 60 k-points, bands at 129 k-points): 72 s on 16 vCPUs (AMD EPYC).", "Together these used 91 vCPU-minutes."]}}